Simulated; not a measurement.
{"formula": "Mg3IrZn2", "space_group": "P2/m", "property": "Mössbauer parameters", "of": {"nucleus": "193Ir"}, "method": {"name": "r²SCAN", "program": "dft", "known_error": "These runs use's own PAW data, which differ from the ground state's."}, "notes": ["Spin–orbit coupling is left out, which can move the gradients at and beside Ir. In our tests it moved some heavy elements' by next to nothing, and Bi's in Bi₂Se₃ by over half."], "structure": {"cell": {"a": 4.441, "b": 3.216, "c": 7.109, "beta": 108.07}, "sites": [["Mg", "1a", 0, 0, 0], ["Mg", "2m", 0.3364, 0, 0.6781], ["Ir", "1e", 0.5, 0.5, 0], ["Zn", "2n", 0.1651, 0.5, 0.3222]], "relaxed_in": "r²SCAN", "starting_structure": "a calculated one from the Alexandria database"}, "values": {"sites": {"Ir": {"isomer_shift_mm_per_s": -0.18, "quadrupole_splitting_mm_per_s": -1.53, "Vzz_1e21_V_per_m2": -9.23, "asymmetry": 0.67, "Vzz_axis": "along b"}}}, "ground_state": {"method": "r²SCAN", "program": "dft", "energy_above_hull_meV_per_atom": 112, "magnetic_order": "none"}, "notes_on_the_results": {"notes": ["The parameters are for atoms at rest. Velocities are for the γ ray of 73 keV. The splitting has the sign of eQVzz, for the ground level's tabulated quadrupole moment Q of +751 mb (Stone, IAEA, INDC(NDS)-0833, 2021).", "By Löwdin's projections in the DFT code, Ir's d orbitals hold 8.71 electrons, and dxy + dx²−y² − (dxz + dyz)/2 − dz² is +0.10, with z along the axis of Vzz. These counts move charge from anions to cations, so they compare only between sites with like neighbours, and to about 0.03 electron. A positive imbalance makes Vzz more positive, but uneven p orbitals, which aren't counted, often outweigh it.", "The isomer shift is against Ir metal, from the density at the nucleus by a straight line that is fitted to the measured shifts of 7 sites. So few sites make the known error itself unsure, and five of them are complex ions, which we calculated in salts of our own choice.", "The remaining notes are on the crystal's structure and ground state.", "The crystal's structure is within 0.1 Å of space group Cmmm."]}, "run_times": {"this_property": ["r²SCAN single point with electric field gradients (6 atoms, 4,104 k-points): 69 s on 4 vCPUs (Intel Xeon).", "r²SCAN single point with electric field gradients on a coarser k-mesh as a check (6 atoms, 1,950 k-points): 36 s on 4 vCPUs (Intel Xeon).", "r²SCAN single point (6 atoms, 968 k-points): 57 s on 4 vCPUs (Intel Xeon).", "Together these used 11 vCPU-minutes."]}}